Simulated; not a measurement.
{"fragment": "CH3CH", "formula": "C2H4", "face": "Mo₅Si₃(110)", "about": "Part of a network of reactions for the thermal atomic layer deposition of Mo5Si3 on itself. The slab was cut from the crystal at rev-vdW-DF2's lattice (a = 9.661, c = 4.905 Å), and is 6.8 Å thick, with its lowest 39% of atoms held and Si outermost. In rev-vdW-DF2 it had the lowest surface energy of 18 endings of 3 low-index faces that aren't polar, each in its smallest cell, at chemical potentials midway between those of the film's equilibria with its two neighbouring solids. In rev-vdW-DF2's tests of this slab with Cl, CO and an adatom, a finer k-mesh than the energies' moved an energy of adsorption by up to 0.01 eV (0.7%), a wider cell (where the site was the same) by 0.010 eV (0.5%), and more held layers by 0.11 eV (5.8%), where the percentages are of those energies' mean size.", "method": "Plane-wave PAW DFT. rev-vdW-DF2 made the structures and vibrations, from starts that learned potentials proposed, and r²SCAN+rVV10, optB88-vdW and RPBE are single points on those structures. optB88-vdW is close kin to rev-vdW-DF2, so their agreement shows little, and RPBE has no dispersion, so it binds large fragments too weakly. A star marks what is adsorbed. Each fragment is alone in its cell on a clean face, where a film that grows is crowded and rough. Energies are electronic, with no zero-point energy unless they say so. The slab is Mo30Si24, with its lowest 21 atoms held, in a cell of 1.01 nm² by 22.5 Å, with a dipole correction. Its k-mesh is 2×2 shifted for structures and 3×3 for energies, which are extrapolated from a Gaussian smearing of 0.2 eV. Each energy had a search for lower electronic states. rev-vdW-DF2's also tested for a magnet, and the other methods have spin only where it found one. Free molecules and solids were relaxed in rev-vdW-DF2 too, in cells and meshes of their own, and each method has one cutoff for them and the slab. Atoms count as bonded within 1.22 times the sum of their covalent radii plus 0.1 Å, and hollows of different stacking aren't told apart. Wavenumbers are with the slab held still, so by the reduced mass the stretch of a bond to one of its atoms is too low, by up to about half where that atom is much the lighter.", "search": "The learned potential PET-MAD relaxed 40 starts, which were made by docking it at random sites. It then tried 16 changes to the lowest. Another learned potential relaxed 96 more starts. DFT relaxed 4 of the proposed structures.", "known_errors": ["Against 9 binding energies of H, O and small molecules on Ru, Rh and Ir, derived from measurements, the mean absolute error was 0.33 eV (29% of the mean size) in rev-vdW-DF2, 0.49 (43%) in r²SCAN+rVV10, 0.33 (29%) in optB88-vdW and 0.29 (25%) in RPBE. In rev-vdW-DF2, all of them were too strong. RPBE's error is mostly that of NH₃ and two alkanes, which it binds too weakly or not at all. In rev-vdW-DF2, 7 differences between them of over 0.2 eV (0.61 on average) were 25% off, and 100% had the right sign. So rev-vdW-DF2 missed our pass mark (0.2 eV and 25%, with differences under 50% off and 85% right in sign). Trends between faces are barely tested. No measured case had a halogen, a precursor or a large ligand, or was on Mo or a compound.", "A random 75 early fragments were searched again, about three times as hard and from another seed. In rev-vdW-DF2 that found a state over 0.1 eV lower (3% of a mean formation energy) in 6 of them, by at most 0.8 eV. The larger ones among them had had about 50 to 65 starts on PET-MAD, where later ones have 112."], "formation_energy_eV": {"reaction": "2 CH4(g) → CH3CH* + 2 H2(g)", "rev-vdW-DF2": 1.18, "r²SCAN+rVV10": 1.27, "optB88-vdW": 1.16, "RPBE": 1.74, "range": "0.58 eV, 43% of their mean size (0.11 eV without RPBE)", "signs": "agree"}, "in_rev-vdW-DF2": {"bonded": "C to 2 Si", "bonds_to_the_slab_Å": {"C1–Si(s)": [1.93, 1.93]}, "own_bonds_Å": {"C1–H2": 1.1, "C1–C3": 1.53, "C3–H4": 1.1, "C3–H5": 1.1, "C3–H6": 1.1}, "bader_charge_e": -1.17, "bader_charges_e": {"C1": -1.25, "H2": 0.03, "C3": 0.04, "H4": 0.0, "H5": 0.01, "H6": 0.01}, "work_function_eV": {"clean": 4.92, "with_it": 4.53}, "largest_move_of_a_slab_atom_Å": 0.13, "wavenumbers_cm-1": "79 148 198 267 429 533 854 935 995 1014 1212 1351 1427 1435 2923 2966 2990 2993", "poses_and_their_eV_above_it_on_the_structures_mesh": [["C to 2 Si", 0.0], ["C to 2 Si", 0.02], ["C to 2 Mo and 1 Si; H to 1 Mo", 0.13], ["C to 2 Mo", 0.22]], "structure_Å": "C1 0.00 0.00 1.51; H2 0.66 0.72 2.01; C3 -0.79 -0.86 2.49; H4 -1.45 -1.57 1.97; H5 -0.12 -1.44 3.14; H6 -1.43 -0.23 3.14; Si(s) 0.86 -0.89 0.03; Si(s) -0.95 0.79 0.03"}, "run_times": ["a search for a fragment's poses with the learned potential PET-MAD (60 atoms): 89 s on 16 vCPUs (AMD EPYC).", "relaxations with a learned potential, and not DFT (60 atoms): 11 s on one shared H100.", "rev-vdW-DF2 relaxation of a slab, 5 runs (54 to 60 atoms): 20 to 122 s each on 16 vCPUs (AMD EPYC, Intel Xeon).", "rev-vdW-DF2 single point on a slab, with a search for lower electronic states, 3 runs (54 to 60 atoms): 14 to 257 s each on 16 vCPUs (AMD EPYC, Intel Xeon).", "r²SCAN+rVV10 single point on a slab, with a search for lower electronic states, 2 runs (54 to 60 atoms): 97 to 105 s each on 16 vCPUs (AMD EPYC, Intel Xeon).", "optB88-vdW single point on a slab, with a search for lower electronic states, 2 runs (54 to 60 atoms): 19 to 28 s each on 16 vCPUs (AMD EPYC).", "RPBE single point on a slab, with a search for lower electronic states, 2 runs (54 to 60 atoms): 16 to 24 s each on 16 vCPUs (AMD EPYC).", "rev-vdW-DF2 force constants of an adsorbate by finite differences in the DFT code (60 atoms): 532 s on 16 vCPUs (Intel Xeon)."]}